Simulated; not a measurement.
{"material": "amorphous SiO₂/largely crystalline HfO₂ with an oxide layer of 50% C and 50% Y", "family": "dipole layers between amorphous silica and largely crystalline hafnia", "design": {"dopant": "Y", "codopant": "C", "share": 50}, "added_cations_1e14_per_cm2": {"C": 3.63, "Y": 3.63}, "method": "Learned potentials made this structure. NEP89 quenched the two films, and PET-MAD relaxed them, and then, with every mass set to 25 u, melted the middle of the stack at 5000 K, held it at 3200 K for 4.5 ps, cooled it to 1400 K in 9 ps and then to 100 K, and relaxed it. r²SCAN at 500 eV (PAW, Γ point, dipole correction) then relaxed it for up to 12 steps, towards 0.12 eV/Å. Atoms tagged 0 stayed where the potentials put them, and those tagged 2 moved as one body. The undoped stacks' and crystalline oxides' values were calculated beforehand in the DFT code, with the same PAW files. A threshold shift is the vacuum step of a blank, which is the same stack with a layer of HfO₂, less this stack's. In trials with C alone, no chain of bonds joined the silica to the hafnia in 12 of 16 cells. The shift of such a cell is that of two separate faces with the oxide between them, and not of a bonded gate stack. About half of the carbon was free CO₂.", "check_against_measurements": "This method missed its check: for six elements, differences between mean shifts were 0.32 V off, where 0.25 was allowed and predicting no change gives 0.44. That supports a large change's direction, and not its size. The other quantities are unchecked. No measured shift was compared for C. Measured with Y alone, in other stacks: −0.14 V for 0.1 nm of its oxide, and −0.22 V for 0.7 nm (Zheng et al., IEEE Transactions on Electron Devices, 2022).", "limits": "There is no silicon channel, gate metal or fixed charge, and the layer was put at the interface by hand. The potentials have no explicit long-range electrostatics. PET-MAD's energies favour large dipoles more than r²SCAN's do, so it probably exaggerates differences between layers. The slab's free faces can set its gap. The melt's height is fixed by an assumed volume for each oxide, which the added thickness mostly repeats.", "note": "This is one small glass. Its step scatters from glass to glass by 0.6 to 1.2 V, depending on the layer, so only the mean of many is a prediction. A state's shares are as the DFT code divides it among the atoms, and another division would give other shares.", "zero_of_the_shifts": "The blank only adds HfO₂ to HfO₂, which should shift nothing, yet its vacuum step lies 0.26 ± 0.05 V from that of the stack with no layer, for an unknown cause. So the zero of these shifts is unsure by about that much, and those from the blank were mostly more negative than the measured ones.", "threshold_shift_of_all_cells_V": {"mean": -0.481, "standard_error": 0.088, "cells": 124, "mean_from_the_stack_with_no_layer": -0.215}, "r2SCAN": {"vacuum_step_hafnia_less_silica_eV": 0.185, "slab_gap_eV": 3.793, "highest_filled_state_shares": {"O": 0.95, "Si": 0.0, "Hf": 0.05, "Y": 0.0, "C": 0.0}, "lowest_empty_state_shares": {"O": 0.63, "Si": 0.34, "Hf": 0.01, "Y": 0.01, "C": 0.0}, "threshold_shift_V": -1.804, "largest_force_left_eV_per_angstrom": 0.07, "dopants": {"C": {"effective_coordination_number": 2.72, "oxygen_bond_angstrom": 1.253, "share_of_its_oxygens_on_Si": 0.0, "share_of_its_oxygens_on_Hf": 0.45}, "Y": {"effective_coordination_number": 4.83, "oxygen_bond_angstrom": 2.243, "share_of_its_oxygens_on_Si": 0.39, "share_of_its_oxygens_on_Hf": 0.5}}, "Si_O_Si_bridges": 45, "oxygens_on_one_Si": 6, "O_O_bonds": 0}, "structure_from_the_learned_potentials": {"cell_angstrom": [10.5, 10.5, 30.0], "elements": "O O O O O O Si Si O Si Si O Si Si O O O Si O O O O O Si O Si O O O O O O Si O O Si Si Si O Si O O O O Si O O O Si O O Si Si Si O Si O O O Si O Si O O O Si O O O Si O O O Hf O Hf O O Hf O O O O O Hf Hf O O O O O O Hf O Hf O O O O Hf O O O O O O Hf Hf Hf Hf O O Hf O O O Hf Hf O O O Hf O O O Hf Hf Hf O Hf O O O Hf Hf O O Hf O O O O O Hf Y O O C O O O O Y Y O O Y C O O O O O O C C", "tags": "0100101101011100000011111000011001011101100101010000111000100011111111112112211222121222121121121111222111121211222221222121222221211211121121111111111111111111111111", "positions_angstrom": [[6.141, 8.973, 7.478], [10.185, 3.848, 11.975], [9.391, 1.949, 9.238], [10.166, 5.298, 6.432], [0.694, 7.717, 10.07], [6.963, 2.756, 8.59], [8.333, 3.197, 9.32], [0.538, 10.004, 13.393], [1.742, 6.793, 5.66], [4.253, 8.732, 10.674], [8.683, 5.002, 7.038], [8.767, 0.422, 11.288], [8.63, 3.626, 12.25], [4.586, 8.162, 15.468], [5.403, 3.307, 6.633], [3.148, 7.397, 7.837], [1.824, 9.548, 8.161], [3.17, 6.574, 6.432], [3.683, 3.306, 8.61], [4.172, 9.455, 9.227], [5.485, 9.144, 11.66], [8.345, 2.322, 13.164], [8.954, 7.048, 11.591], [3.322, 3.384, 10.229], [4.304, 7.11, 10.455], [0.199, 6.823, 6.182], [8.494, 9.266, 6.754], [4.538, 7.1, 5.704], [6.724, 8.22, 5.183], [3.164, 1.85, 10.84], [1.572, 0.614, 12.747], [7.877, 6.436, 6.817], [0.592, 8.653, 8.748], [1.93, 4.115, 10.672], [10.077, 9.801, 9.231], [9.027, 0.419, 9.693], [0.052, 7.42, 11.531], [5.443, 10.038, 13.028], [7.638, 0.006, 8.992], [7.55, 6.379, 12.127], [3.568, 8.793, 16.605], [3.407, 5.007, 6.684], [8.854, 4.558, 8.612], [0.901, 6.177, 12.108], [5.357, 8.448, 6.121], [7.901, 4.918, 12.93], [4.016, 9.436, 6.463], [4.331, 0.721, 12.823], [8.147, 7.855, 5.972], [7.968, 3.675, 6.353], [6.979, 1.038, 6.645], [7.304, 10.127, 7.466], [2.988, 0.604, 11.896], [5.196, 5.743, 10.134], [6.926, 0.131, 13.247], [4.506, 4.257, 7.599], [0.11, 7.644, 7.584], [5.345, 5.358, 8.513], [6.744, 7.066, 13.306], [3.329, 9.028, 7.912], [9.567, 7.525, 5.204], [6.842, 2.643, 6.981], [7.897, 3.416, 10.841], [9.539, 0.087, 13.718], [3.996, 6.812, 14.761], [8.355, 0.73, 12.817], [4.492, 4.412, 10.81], [0.331, 8.702, 12.477], [6.652, 6.027, 10.798], [1.148, 4.556, 12.042], [1.014, 9.606, 14.893], [2.983, 9.537, 11.368], [10.433, 3.6, 24.815], [9.968, 8.668, 16.437], [8.711, 5.632, 18.785], [10.431, 10.29, 23.29], [5.182, 9.172, 23.003], [6.99, 5.545, 21.154], [7.309, 7.013, 17.633], [5.181, 6.45, 22.804], [5.182, 3.921, 22.994], [6.929, 3.601, 24.813], [3.765, 7.267, 20.57], [8.681, 9.176, 22.997], [3.962, 8.012, 18.693], [6.931, 5.039, 23.284], [10.434, 6.406, 24.755], [10.429, 1.157, 24.767], [3.11, 4.957, 21.153], [1.68, 9.171, 22.998], [0.093, 5.279, 21.185], [3.534, 0.08, 21.006], [1.68, 7.698, 24.387], [10.406, 7.864, 20.771], [5.642, 1.847, 20.695], [8.682, 3.926, 23.001], [10.184, 7.933, 18.28], [1.352, 5.615, 19.108], [7.638, 7.922, 19.61], [7.163, 9.927, 19.038], [5.189, 1.2, 22.806], [8.681, 6.453, 22.801], [3.428, 8.846, 24.817], [7.366, 2.73, 20.761], [2.043, 8.419, 19.315], [5.354, 6.462, 18.716], [5.066, 5.639, 20.548], [1.681, 2.452, 24.392], [8.757, 6.552, 20.644], [5.181, 7.7, 24.39], [3.082, 2.197, 20.577], [8.766, 2.657, 17.047], [10.434, 5.037, 23.284], [3.432, 6.404, 24.759], [1.686, 6.448, 22.801], [10.43, 8.848, 24.814], [3.431, 10.285, 23.289], [10.402, 6.036, 17.617], [6.931, 6.407, 24.758], [6.932, 8.849, 24.816], [8.682, 1.205, 22.806], [0.341, 9.579, 19.496], [1.683, 3.918, 22.997], [0.064, 1.842, 15.842], [3.433, 3.598, 24.814], [3.432, 5.036, 23.284], [8.68, 7.703, 24.386], [5.183, 2.453, 24.388], [3.434, 1.156, 24.758], [8.97, 1.48, 20.792], [1.677, 1.198, 22.809], [6.962, 0.112, 21.053], [8.0, 9.084, 17.23], [6.932, 10.291, 23.291], [1.528, 3.784, 20.309], [10.344, 10.467, 21.241], [10.442, 2.716, 20.465], [8.682, 2.452, 24.392], [6.819, 5.148, 16.756], [5.182, 3.755, 19.753], [6.936, 1.158, 24.766], [0.568, 10.1, 17.422], [1.905, 0.604, 19.551], [1.683, 6.855, 20.725], [6.029, 5.624, 14.818], [6.186, 1.302, 18.838], [4.36, 3.94, 14.9], [2.796, 0.933, 20.399], [8.888, 6.801, 16.36], [1.868, 3.165, 18.307], [4.909, 9.312, 14.378], [3.306, 2.085, 15.646], [6.491, 3.442, 18.062], [2.25, 5.524, 15.048], [2.984, 4.635, 17.042], [0.822, 4.332, 16.71], [2.3, 0.154, 16.31], [9.677, 2.252, 16.454], [5.321, 2.614, 16.405], [5.255, 9.343, 18.823], [1.861, 4.238, 13.422], [0.872, 7.046, 16.104], [5.913, 7.56, 16.171], [9.022, 0.311, 19.132], [1.94, 4.033, 17.384], [4.326, 2.874, 15.646]]}, "structure_after_r2SCAN": {"cell_angstrom": [10.5, 10.5, 30.0], "elements": "O O O O O O Si Si O Si Si O Si Si O O O Si O O O O O Si O Si O O O O O O Si O O Si Si Si O Si O O O O Si O O O Si O O Si Si Si O Si O O O Si O Si O O O Si O O O Si O O O Hf O Hf O O Hf O O O O O Hf Hf O O O O O O Hf O Hf O O O O Hf O O O O O O Hf Hf Hf Hf O O Hf O O O Hf Hf O O O Hf O O O Hf Hf Hf O Hf O O O Hf Hf O O Hf O O O O O Hf Y O O C O O O O Y Y O O Y C O O O O O O C C", "tags": "0100101101011100000011111000011001011101100101010000111000100011111111112112211222121222121121121111222111121211222221222121222221211211121121111111111111111111111111", "positions_angstrom": [[6.141, 8.973, 7.478], [10.366, 3.787, 12.003], [9.391, 1.949, 9.238], [10.166, 5.298, 6.432], [0.85, 7.721, 10.028], [6.963, 2.756, 8.59], [8.343, 3.193, 9.319], [0.732, 10.006, 13.281], [1.742, 6.793, 5.66], [4.365, 8.724, 10.661], [8.683, 5.002, 7.038], [8.856, 0.431, 11.292], [8.806, 3.608, 12.237], [5.37, 8.051, 15.43], [5.403, 3.307, 6.633], [3.148, 7.397, 7.837], [1.824, 9.548, 8.161], [3.17, 6.574, 6.432], [3.683, 3.306, 8.61], [4.172, 9.455, 9.227], [5.64, 9.191, 11.57], [8.515, 2.332, 13.178], [9.113, 7.006, 11.379], [3.418, 3.364, 10.232], [4.419, 7.104, 10.467], [0.199, 6.823, 6.182], [8.494, 9.266, 6.754], [4.538, 7.1, 5.704], [6.724, 8.22, 5.183], [3.368, 1.821, 10.816], [1.654, 0.661, 12.555], [7.877, 6.436, 6.817], [0.592, 8.653, 8.748], [2.019, 4.071, 10.632], [10.077, 9.801, 9.231], [9.036, 0.42, 9.696], [0.195, 7.394, 11.472], [5.634, 10.033, 12.97], [7.638, 0.006, 8.992], [7.737, 6.392, 12.006], [4.432, 8.665, 16.623], [3.407, 5.007, 6.684], [8.854, 4.558, 8.612], [1.022, 6.148, 12.046], [5.357, 8.448, 6.121], [8.127, 4.952, 12.86], [4.016, 9.436, 6.463], [4.42, 0.641, 12.864], [8.147, 7.855, 5.972], [7.968, 3.675, 6.353], [6.979, 1.038, 6.645], [7.304, 10.127, 7.466], [3.127, 0.583, 11.854], [5.28, 5.724, 10.137], [7.087, 0.168, 13.222], [4.506, 4.257, 7.599], [0.11, 7.644, 7.584], [5.345, 5.358, 8.513], [7.057, 7.138, 13.207], [3.329, 9.028, 7.912], [9.567, 7.525, 5.204], [6.842, 2.643, 6.981], [8.003, 3.408, 10.86], [9.768, 0.112, 13.697], [4.778, 6.696, 14.768], [8.54, 0.74, 12.845], [4.584, 4.394, 10.802], [0.408, 8.698, 12.399], [6.759, 5.988, 10.748], [1.312, 4.54, 12.035], [1.485, 9.592, 14.649], [3.113, 9.488, 11.406], [11.651, 3.678, 24.666], [10.925, 8.654, 16.348], [9.812, 5.717, 18.66], [11.649, 10.369, 23.141], [6.4, 9.25, 22.854], [8.176, 5.63, 21.013], [8.325, 7.054, 17.487], [6.399, 6.528, 22.654], [6.4, 3.999, 22.844], [8.147, 3.679, 24.664], [4.936, 7.346, 20.479], [9.899, 9.254, 22.848], [5.1, 8.139, 18.629], [8.149, 5.117, 23.135], [11.652, 6.485, 24.606], [11.647, 1.235, 24.618], [4.325, 5.016, 21.007], [2.898, 9.249, 22.849], [1.312, 5.354, 21.047], [4.776, 0.135, 20.85], [2.898, 7.776, 24.238], [11.563, 7.95, 20.641], [6.806, 1.946, 20.591], [9.9, 4.004, 22.852], [11.322, 7.964, 18.172], [2.525, 5.698, 18.973], [8.75, 8.0, 19.475], [8.308, 9.998, 18.929], [6.407, 1.278, 22.657], [9.899, 6.531, 22.652], [4.646, 8.925, 24.668], [8.508, 2.769, 20.836], [3.193, 8.514, 19.248], [6.466, 6.563, 18.587], [6.251, 5.724, 20.421], [2.899, 2.53, 24.243], [9.904, 6.658, 20.496], [6.399, 7.778, 24.241], [4.311, 2.258, 20.477], [9.675, 2.728, 16.854], [11.651, 5.115, 23.135], [4.65, 6.482, 24.61], [2.904, 6.526, 22.652], [11.648, 8.926, 24.665], [4.649, 10.363, 23.14], [11.514, 6.055, 17.558], [8.148, 6.485, 24.609], [8.15, 8.927, 24.667], [9.9, 1.283, 22.657], [1.512, 9.66, 19.345], [2.901, 3.997, 22.848], [0.936, 1.859, 15.624], [4.65, 3.676, 24.665], [4.65, 5.115, 23.135], [9.898, 7.781, 24.237], [6.401, 2.531, 24.239], [4.652, 1.234, 24.609], [10.134, 1.562, 20.632], [2.895, 1.276, 22.66], [8.134, 0.152, 20.891], [9.045, 9.089, 17.07], [8.15, 10.369, 23.142], [2.713, 3.85, 20.228], [11.505, 10.564, 21.078], [11.594, 2.808, 20.277], [9.9, 2.531, 24.244], [7.79, 5.211, 16.606], [6.386, 3.832, 19.604], [8.154, 1.236, 24.617], [1.738, 10.085, 17.206], [3.062, 0.69, 19.499], [2.84, 6.94, 20.604], [6.736, 5.529, 14.778], [7.37, 1.42, 18.697], [4.99, 3.864, 14.471], [4.0, 0.997, 20.286], [9.935, 6.809, 16.27], [3.19, 3.244, 18.274], [5.191, 9.283, 14.342], [4.258, 1.973, 15.467], [7.321, 3.405, 17.733], [3.035, 5.395, 14.904], [4.142, 4.642, 16.825], [1.96, 4.288, 16.719], [3.257, -0.033, 15.84], [10.568, 2.286, 16.253], [6.301, 2.783, 15.874], [6.418, 9.46, 18.566], [2.158, 4.238, 13.331], [1.877, 6.976, 15.936], [6.811, 7.608, 15.996], [10.174, 0.379, 18.948], [3.145, 4.052, 17.307], [5.166, 2.855, 15.266]]}, "run_times": ["melt and quench of 2 cells with the learned potential PET-MAD, 64 runs (166 atoms): 2,106 to 6,745 s each on 4 vCPUs (AMD EPYC, Intel Xeon).", "r²SCAN relaxation, 125 runs (166 atoms): 161 to 999 s each on 16 vCPUs (AMD EPYC, Intel Xeon).", "HSE06 single point, 4 runs (166 atoms): 435 to 1,223 s each on 16 vCPUs (AMD EPYC, Intel Xeon)."]}